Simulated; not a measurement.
{"formula": "Li3PtSc3O8", "space_group": "R-3m", "property": "effective masses", "method": {"name": "r²SCAN without spin–orbit coupling or phonons, as the bare bands' conductivity masses, averaged over each edge's carriers at 300 K", "program": "The DFT code and BoltzTraP2 26.3.1"}, "notes": ["A carrier's mass is the harmonic mean over directions.", "The distance to the next band is the least at one k-point, among the states within 0.1 eV of the edge.", "Spin–orbit coupling on its heavy atoms can change the masses markedly.", "Coordinates of k are in the reciprocal axes of the conventional cell.", "The remaining notes are on the crystal's structure and ground state.", "In our tests on compounds of Rh, Ir, Pd, Pt or Au with oxygen or a halogen, the gap in r²SCAN was typically 30 to 50% narrower than HSE06's, which may itself be too wide.", "With spin–orbit coupling a gap in r²SCAN is usually too narrow, so it needn't be nearer the real one than the gap without."], "caution": "Some of these results are doubtful; see the notes after them.", "structure": {"cell": {"a": 6.17, "c": 14.624}, "sites": [["Li", "9d", 0.5, 0, 0.5], ["Pt", "3a", 0, 0, 0], ["Sc", "9e", 0.5, 0, 0], ["O", "6c", 0, 0, 0.2586], ["O", "18h", 0.1602, 0.8398, 0.076]], "relaxed_in": "r²SCAN", "starting_structure": "a calculated one from the Alexandria database"}, "values": {"electron_mass_mₑ": 0.91, "electron_masses_by_direction_mₑ": {"in the ab plane": 0.78, "along c": 1.3}, "electron_density_of_states_mass_mₑ": 1.9, "effective_density_of_conduction_states_at_300_K_per_cm3": 6.4e+19, "conduction_bottom_at": "zone-boundary point k = (0, 0.5, 1)", "distance_to_the_next_conduction_band_eV": 0.96, "hole_mass_mₑ": 3.5, "hole_masses_by_direction_mₑ": {"in the ab plane": 2.6, "along c": 12}, "hole_density_of_states_mass_mₑ": 11, "effective_density_of_valence_states_at_300_K_per_cm3": 9e+20, "valence_top_at": "zone-boundary point k = (0, 0.5, 1)", "distance_to_the_next_valence_band_eV": 0.01}, "ground_state": {"method": "r²SCAN", "program": "dft", "energy_above_hull_meV_per_atom": 58, "magnetic_order": "none"}, "notes_on_the_results": {"on_the_method": {"known_error": "We have no test on bands as narrow as its holes', whose masses depend strongly on the functional, and whose real carriers often hop as small polarons."}}, "run_times": {"this_property": ["r²SCAN single point with band energies (15 atoms, 4×4×4 k-mesh, bands at 44 k-points): 9 s on 4 vCPUs (Intel Xeon).", "r²SCAN single point with band energies, 4 runs (15 atoms, 4×4×4 k-mesh): from 7 s (bands at 245 k-points) to 25 s (bands at 320 k-points) on 16 vCPUs (Intel Xeon), summing to 51 s.", "BoltzTraP2, band interpolation and Boltzmann transport (15 atoms, 4 bands, 529 irreducible k-points): 7 s on 4 vCPUs (AMD EPYC).", "Together these used 15 vCPU-minutes."]}}